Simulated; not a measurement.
{"step": "Ru(chd)(CO)3* → Ru(CO)3* + chd*", "abbreviations": {"chd": "1,3-cyclohexadiene, C6H8"}, "face": "RuAl(110)", "about": "Part of a network of reactions for the thermal atomic layer deposition of RuAl on itself. The slab was cut from the crystal at rev-vdW-DF2's lattice (a = 2.993 Å), and is 6.3 Å thick, with its lowest 50% of atoms held and Al and Ru outermost. In rev-vdW-DF2 its surface energy is 42% above that of the lowest face that was tried, (100), at chemical potentials midway between those of the film's equilibria with its two neighbouring solids. In rev-vdW-DF2's tests of this slab with Cl, CO and an adatom, a finer k-mesh than the energies' moved an energy of adsorption by up to 0.007 eV (0.4%), a wider cell (where the site was the same) by 0.01 eV (0.6%), and more held layers by 0.05 eV (2.7%), where the percentages are of those energies' mean size. The clean slab has no moment in rev-vdW-DF2, but r²SCAN+rVV10 has a magnetic state that is 1 meV an atom lower, which isn't used.", "method": "Plane-wave PAW DFT in our DFT code. rev-vdW-DF2 made the structures and vibrations, from starts that learned potentials proposed, and r²SCAN+rVV10, optB88-vdW and RPBE are single points on those structures. optB88-vdW is close kin to rev-vdW-DF2, so their agreement shows little, and RPBE has no dispersion, so it binds large fragments too weakly. A star marks what is adsorbed. Each fragment is alone in its cell on a clean face, where a film that grows is crowded and rough. Energies are electronic, with no zero-point energy unless they say so. The slab is Al56Ru56, with its lowest 56 atoms held, in a cell of 1.77 nm² by 25 Å, with a dipole correction. Its k-mesh is 2×2 shifted for structures and 3×3 shifted for energies, which are extrapolated from a Gaussian smearing of 0.2 eV. Each energy had a search for lower electronic states. rev-vdW-DF2's also tested for a magnet, and the other methods have spin only where it found one. Wavenumbers are with the slab held still, so by the reduced mass the stretch of a bond to one of its atoms is too low, by up to about half where that atom is much the lighter. Reactants and products are each at their lowest found, and apart, from runs that aren't among those timed here. For a metal complex that any cycle doses, a whole silane, H2, O2, O3 and N2O, that is only among the forms in which it lands from the gas. Free molecules and solids were relaxed in rev-vdW-DF2 too, in cells and meshes of their own, and each method has one cutoff for them and the slab. Atoms count as bonded within 1.22 times the sum of their covalent radii plus 0.1 Å, and hollows of different stacking aren't told apart.", "search": "The learned potential PET-MAD began 32 scans, and refined the lowest, which it also tried at 24 other places. Another learned potential climbed from 32 copies of the lowest tops. A second search began from a low pose of Ru(chd)(CO)3* that DFT had relaxed. DFT tried 3 of the lowest paths, and a lower one may exist. Moves between sites and conformers are taken to be faster than the step. One calculator jumped between all these structures, which is the likely cause of any warning on its trajectory's energy.", "known_errors": ["Against 15 barriers of small molecules on Ru, Rh, Ir and NiAl, derived from measurements (three are those of functionals that match molecular beams, one of them RPBE), the mean absolute error was 0.41 eV (46% of the mean size) in rev-vdW-DF2, 0.50 (55%) in r²SCAN+rVV10, 0.35 (39%) in optB88-vdW and 0.16 (18%) in RPBE. On average rev-vdW-DF2 put the 7 from the gas 0.56 eV (77%) too low, the 5 splittings on the surface 0.29 eV (31%) too low and the 3 recombinations 0.28 eV (22%) too high. In rev-vdW-DF2, 29 differences between them of over 0.2 eV (0.87 on average) were 58% off, and 86% had the right sign. So rev-vdW-DF2 missed our pass mark (0.2 eV and 25%, with differences under 50% off and 85% right in sign). RPBE met it. Trends between faces are barely tested. No measured case had a halogen, a precursor or a large ligand, or was on Mo or a silicide.", "In all 26 whole reactions that were checked against tabulated enthalpies (of metal halides, carbonyls and RuO₄), all four methods put the way from the gaseous precursor to the film too far uphill, by a mean 1.6 to 1.9 eV a molecule (47% to 57% of the mean size). Their spread doesn't show this error, and how it's shared among the steps is unknown.", "A random 162 steps were searched again on PET-MAD alone, about three times as hard and from another seed. In rev-vdW-DF2 its top was over 0.1 eV lower (about 14% of a typical barrier) in 24, and that much higher in 11. Only 10 of the lower ones were converged saddles that lead to the products, and those were at most 0.5 eV lower.", "As a test of the program alone, VASP made r²SCAN+rVV10 single points on the same structures for 1099 steps of smaller fragments without spin. Its barriers differed from our DFT code's by a mean 0.004 eV (0.6% of their mean size), and by at most 0.03."], "outcome": "The top is a saddle that was converged on DFT's forces, with a negative curvature along its mode. DFT relaxations from its two sides gave the structures before and after it. Those could stop at 0.05 eV/Å, so either may be a shelf and no true minimum. It's the highest point of a path of several stages, not all of which DFT followed. The reactants are still whole on both sides of this saddle, so it only changes how they're bound. ", "reaction_energy_eV": {"rev-vdW-DF2": -0.45, "r²SCAN+rVV10": -0.51, "optB88-vdW": -0.38, "RPBE": -0.3, "range": "0.21 eV, 51% of their mean size (0.13 eV without RPBE)", "signs": "agree"}, "in_rev-vdW-DF2": {"apart": {"Ru(chd)(CO)3*": "Ru to 2 Al and 2 Ru; C to 1 Al and 2 Ru (×3); O to 1 Ru (×3)", "Ru(CO)3*": "Ru to 2 Al and 2 Ru; C to 1 Al and 2 Ru (×3); O to 1 Ru", "chd*": "C to 1 Ru (×4)"}, "along_the_path": {"before": {"eV_against_the_top_on_the_structures_mesh": -0.53, "parting_Ru1–C2_Å": 2.18, "bonded": "Ru to 2 Al and 1 Ru; C to 2 Ru; H to 1 Ru; C to 1 Al and 2 Ru (×2); O to 1 Ru (×2)"}, "top": {"eV_against_the_top_on_the_structures_mesh": 0.0, "parting_Ru1–C2_Å": 2.16, "bonded": "Ru to 2 Al and 2 Ru; C to 2 Ru; H to 1 Ru; C to 1 Al and 2 Ru (×2); O to 1 Ru (×2)"}, "after": {"eV_against_the_top_on_the_structures_mesh": -0.58, "parting_Ru1–C2_Å": 2.19, "bonded": "Ru to 2 Al and 2 Ru; C to 2 Ru; H to 1 Ru; C to 1 Ru; C to 1 Al and 2 Ru (×2); O to 1 Ru (×2)"}}, "at_the_top": {"bonds_to_the_slab_Å": {"Ru1–Al(s)": [2.68, 2.69], "Ru1–Ru(s)": [2.79, 2.92], "C6–Ru(s)": [2.25, 2.34], "H7–Ru(s)": [1.82], "C16–Ru(s)": [2.1, 2.18], "C16–Al(s)": [2.32], "O17–Ru(s)": [2.23], "C18–Ru(s)": [2.11, 2.12], "C18–Al(s)": [2.23], "O19–Ru(s)": [2.23]}, "own_bonds_Å": {"Ru1–C2": 2.16, "Ru1–C4": 2.22, "C2–C4": 1.42, "C4–C6": 1.51, "C6–H7": 1.19, "C6–C8": 1.55, "C8–C11": 1.53, "C2–C14": 1.44, "C11–C14": 1.52, "Ru1–C16": 2.05, "C16–O17": 1.25, "Ru1–C18": 2.15, "C18–O19": 1.25, "Ru1–C20": 1.9, "C20–O21": 1.15}, "bader_charge_e": -1.89, "bader_charges_e": {"Ru1": 0.32, "C2": -0.11, "C4": -0.11, "C6": -0.24, "C8": 0.02, "C11": 0.05, "C14": -0.12, "C16": 0.28, "O17": -1.06, "C18": 0.17, "O19": -1.05, "C20": 0.98, "O21": -1.1}, "work_function_eV": {"clean": 4.91, "with_it": 4.64}, "d_band_centre_of_the_bonded_atoms_when_clean_eV": -0.83, "largest_move_of_a_slab_atom_Å": 0.42, "wavenumbers_cm-1": "141i 63 86 90 109 115 133 146 159 170 193 226 264 279 290 315 334 338 342 376 418 441 461 483 495 520 536 553 634 751 781 815 832 854 869 889 929 986 1001 1022 1072 1102 1131 1178 1234 1268 1283 1352 1364 1414 1417 1430 1438 1496 1984 1995 2836 2866 2901 2930 3042 3055 3067", "structure_Å": "Ru1 0.00 0.00 2.13; C2 -0.60 1.36 3.70; H3 -0.39 0.95 4.69; C4 0.39 2.04 2.92; H5 1.41 2.17 3.30; C6 -0.18 3.06 1.97; H7 0.71 3.84 1.83; C8 -1.24 3.86 2.76; H9 -0.77 4.24 3.69; H10 -1.61 4.75 2.22; C11 -2.41 2.92 3.11; H12 -3.27 3.07 2.44; H13 -2.79 3.16 4.13; C14 -1.93 1.48 3.18; H15 -2.68 0.75 3.51; C16 1.94 -0.30 1.55; O17 3.00 -0.21 2.21; C18 -0.53 -1.98 1.47; O19 -0.92 -2.92 2.19; C20 0.53 -1.00 3.66; O21 0.88 -1.59 4.58; Al(s) 1.06 1.09 -0.08; Al(s) -1.47 -0.62 -0.02; Ru(s) -1.30 1.93 0.38; Ru(s) 1.10 -1.64 0.16; Ru(s) 1.01 3.64 0.04; Ru(s) 3.47 0.13 0.06; Ru(s) -1.34 -3.29 0.03"}}, "notes": ["Whatever has over nine atoms other than H is in a wider cell than the rest. Each energy is taken against its own cell's clean slab."], "run_times": ["a search for a fragment's poses with the learned potential PET-MAD (133 atoms): 1,527 s on 16 vCPUs (AMD EPYC).", "a search for a step's saddles with the learned potential PET-MAD, 2 runs (133 atoms): 3,472 to 6,577 s each on 16 vCPUs (AMD EPYC, Intel Xeon).", "rev-vdW-DF2 search for a saddle and its ends in our DFT code, with the learned potential PET-MAD choosing the steps, 2 runs (133 atoms): 6,174 to 6,812 s each on 16 vCPUs (AMD EPYC, Intel Xeon).", "rev-vdW-DF2 relaxation of a slab in our DFT code (112 atoms): 59 s on 16 vCPUs (Intel Xeon).", "rev-vdW-DF2 single point on a slab in our DFT code, with a search for lower electronic states, 3 runs (112 to 133 atoms): 43 to 1,091 s each on 16 vCPUs (AMD EPYC, Intel Xeon).", "r²SCAN+rVV10 single point on a slab in our DFT code, with a search for lower electronic states, 2 runs (112 to 133 atoms): 177 to 653 s each on 16 vCPUs (AMD EPYC, Intel Xeon).", "optB88-vdW single point on a slab in our DFT code, with a search for lower electronic states, 2 runs (112 to 133 atoms): 153 to 302 s each on 16 vCPUs (Intel Xeon).", "RPBE single point on a slab in our DFT code, with a search for lower electronic states, 2 runs (112 to 133 atoms): 69 to 98 s each on 16 vCPUs (AMD EPYC, Intel Xeon).", "searches for saddles and their ends with a learned potential, and not DFT (133 atoms): 47 s on one shared H100.", "rev-vdW-DF2 relaxation of a held top in our DFT code, with the learned potential PET-MAD choosing the steps (133 atoms): 98 s on 16 vCPUs (AMD EPYC).", "rev-vdW-DF2 force constants of an adsorbate by finite differences in our DFT code, 4 runs (133 atoms): 743 to 1,938 s each on 16 vCPUs (AMD EPYC, Intel Xeon)."]}